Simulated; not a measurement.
{"formula": "Pd2ZnSi", "space_group": "Cmcm", "property": "electric field gradients and quadrupole couplings", "method": {"name": "r²SCAN", "program": "our DFT code", "known_error": "In our tests on 74 crystals, 83 quadrupole couplings of various elements lay typically 10% from the measured ones, and within 25% four times in five, though small ones can be far off."}, "notes": ["The gradients are for atoms at rest. Vzz is the tensor's principal value of largest size. A coupling is the size of eQVzz/h, for the isotope's tabulated quadrupole moment Q (Stone, IAEA, INDC(NDS)-0833, 2021).", "The gradient at Pd is what is left of large parts that cancel. In our repeats of gradients over 0.3 × 10²¹ V/m² that passed our other checks, our DFT code's and VASP's sizes differed by over a quarter at 3 of 36 sites of Pd and 12 of 55 of Pt."], "caution": "Some of these results are doubtful; see the notes after them.", "values": {"sites": {"Pd": {"Vzz_1e21_V_per_m2": -1.93, "asymmetry": 0.15, "isotope": "105Pd", "quadrupole_coupling_size_MHz": 30.8, "highest_NQR_line_MHz": 9.19}, "Zn": {"Vzz_1e21_V_per_m2": 1.85, "asymmetry": 0.94, "Vzz_axis": "along b (towards a neighbouring Si)", "isotope": "67Zn", "quadrupole_coupling_size_MHz": 5.46, "highest_NQR_line_MHz": 1.46}, "Si": {"Vzz_1e21_V_per_m2": -3.38, "asymmetry": 0.45}}}, "structure": {"cell": {"a": 3.016, "b": 10.548, "c": 7.156}, "sites": [["Pd", "8f", 0, 0.1335, 0.0405], ["Zn", "4c", 0, 0.4738, 0.25], ["Si", "4c", 0, 0.7498, 0.25]], "relaxed_in": "r²SCAN", "starting_structure": "a calculated one from the Alexandria database"}, "ground_state": {"method": "r²SCAN", "program": "our DFT code", "energy_above_hull_meV_per_atom": 39, "magnetic_order": "none"}, "notes_on_the_results": {"notes": ["At Pd and Si, a coarser mesh of k-points may change the gradient by up to a quarter, or by 0.04 × 10²¹ V/m² where it is small.", "Where the asymmetry is near 1, Vzz's sign and axis say little."]}, "run_times": {"this_property": ["Our DFT code, r²SCAN single point with electric field gradients, 2 runs (8 atoms): 13 s (1,800 k-points) and 20 s (3,402 k-points) on 16 vCPUs (AMD EPYC)."]}}